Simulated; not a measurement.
{"property": "binding energies and charge levels of a defect pair", "host": "zinc-blende GaAs", "formula": "GaAs", "space_group": "F-43m", "defect": "Be on a site of Ga next to In on a site of Ga", "symbol": "Be_Ga–In_Ga", "method": "The defects' values and the gaps are calculated by DFT, and not measured. The main ones are the hybrid HSE06's, with r²SCAN's beside them where those were obtained. The program is the DFT code, a plane-wave PAW code, at 420 eV, with one mean-value k-point in each supercell. In every functional the cell is held at r²SCAN's lattice, and the host's sites and the distances between them are r²SCAN's. At each charge r²SCAN relaxed many starts in the small cell (sites, bonds made or broken, spins and random moves), and the best of those in the main cell. HSE06 then relaxed the best few at the charges that might be stable, with further starts where a carrier might settle on one atom. In the main cell the lowest states' energies add r²SCAN's change from that k-point to a 2×2×2 mesh. Charged cells have Kumagai and Oba's correction (Phys. Rev. B 89, 195205), by our own code, with the static permittivity. Band edges are the perfect crystal's in the same functional, a hybrid's from a coarse mesh plus r²SCAN's change to a fine one, and they aren't shifted to the measured gap. As a check of the size, r²SCAN's lowest structures were relaxed again in the large cell. There is no spin–orbit coupling, dispersion term or vibrational energy. Each run's spin is collinear and fixed. Open shells with no net spin were tried only on dangling bonds in a covalent crystal, or where some moments had turned over by themselves. Holes on separate anions were mostly tried only with parallel spins, so their net spin is undecided.", "known_error": "Against 60 measured levels of pairs, most of them in Si and none a deep one in an oxide, this method's HSE06 missed by 0.09 eV on average and by at most 0.42, so close levels or spins may be in the wrong order, and 14 of the 60 came out metastable or at or beyond a band's edge. Against 18 measured binding energies HSE06 missed by 0.21 eV on average and by at most 0.74, nearly always binding too strongly. Other functionals' values weren't checked against measurements. Levels in wide-gap oxides and nitrides are probably less sure, since they move with the share of exact exchange. The large cell moved about 95% of r²SCAN's levels and bindings by 0.09 eV or less, though it tends to move a layered host's further. Searching 61 defects again, with three times the random moves, found a lower state in HSE06 for 5 of them, by 0.2 to 0.5 eV, and at 7 of 183 stable charges.", "definitions": "The two parts are nearest neighbours of their kinds of site, and an interstitial lies beside its partner or on an atom beside it. A binding energy is the separate parts' energy less the pair's, so it's positive where they attract. At a fixed charge the parts share it in the cheapest way that their counted states allow, which may leave a hole (h⁺) or an electron (e⁻) to the crystal. At a given Fermi level each has its own stable charge, and electrons come and go at that level. A neutral defect is the lowest of its neutral state and its charged ones with their carriers given to the crystal, at the band's edge or self-trapped. Each charge has the lowest sites, shape and spin that were found for it, so a level may join states on unlike sites. Levels are thermodynamic. Stable charges, structures and unlabelled values are HSE06's. A level at or just beyond an edge is of a localised state, and may lie inside the real gap, above all where HSE06's is too narrow. Another functional's values are for the same charges, from its own valence band, and may lie outside its own gap. They're left out where no such state was obtained in it, or its lowest isn't counted. A state isn't counted if a carrier has over 30% of its weight spread on the far half of the atoms, so shallow, hydrogen-like levels are missing, and such a donor or acceptor shows as charged across the gap. Nor is one in which the host breaks down at an extreme charge, by joining its anions with more holes than the parts bring or by further atoms leaving their sites, though most that have a milder charge's shape do count, as do most pairs with v_O at +2. Such states weren't searched in full. A state's energy is its cell's less the perfect cell's, with its electrons exchanged at the valence band's top and no reservoir for its atoms. Its nearest atoms are in Å from its middle. An atom's moment is the spin in its share of the cell, which can be a neighbour's dangling bond's. A small v is a vacancy.", "notes_with_values_in_HSE06_unless_they_name_another_method": [], "band_gap_eV": {"HSE06": 1.35, "r2SCAN": 0.96}, "binding_energies": {"at_fixed_charge": [{"reaction": "Be_Ga(-1) + In_Ga(0) → Be_Ga–In_Ga(-1)", "binding_eV": {"HSE06": 0.03, "r2SCAN": 0.03, "r2SCAN_in_the_large_cell": 0.02}}], "by_fermi_level_in_HSE06": [{"fermi_level": "the valence band's top", "reaction": "Be_Ga(-1) + In_Ga(0) → Be_Ga–In_Ga(-1)", "binding_eV": {"HSE06": 0.03}}, {"fermi_level": "mid-gap", "reaction": "Be_Ga(-1) + In_Ga(0) → Be_Ga–In_Ga(-1)", "binding_eV": {"HSE06": 0.03}}, {"fermi_level": "the conduction band's bottom", "reaction": "Be_Ga(-1) + In_Ga(0) → Be_Ga–In_Ga(-1)", "binding_eV": {"HSE06": 0.03}}], "between_neutral_defects_in_HSE06": {"binding_eV": {"HSE06": 0.03}, "with_their_carriers_in_the_crystal": ["Be_Ga–In_Ga(-1)", "Be_Ga(-1)"]}, "further_apart_in_r2SCAN": {"charge": -1, "about": "Some pairings beyond nearest neighbours, on the nearest pair's kinds of site, each relaxed once at its spin, with no search. A negative energy means that it's bound more strongly.", "pairings": [{"sites_apart_Å": 5.67, "energy_above_the_nearest_pair_eV": {"r2SCAN": 0.02}}]}}, "stable_charges_in_HSE06": [-1], "charge_transition_levels": [], "parts_alone": {"Be_Ga": {"stable_charges_in_HSE06": [-1], "charge_transition_levels": []}, "In_Ga": {"stable_charges_in_HSE06": [0], "charge_transition_levels": []}}, "states": [{"method": "HSE06, with r²SCAN's change to the finer mesh in its energy", "charge": -1, "stable_for_fermi_levels_eV": [0.0, 1.35], "net_spin_μB": 0, "structure": "One Be lies on a 4-fold site of Ga, with 4 As at 2.27 to 2.29 Å. One In lies on a 4-fold site of Ga, with 4 As at 2.58 to 2.60 Å. Those two atoms are 3.97 Å apart.", "energy_eV": {"HSE06": 1873.722}, "of_which_Kumagai_Oba_correction_eV": 0.096, "nearest_atoms": ["Be -1.40 1.40 0.02", "In 1.40 -1.40 -0.02", "As -0.15 0.14 -1.38", "As -2.72 2.71 -1.30", "As -2.70 0.06 1.34", "As -0.06 2.70 1.34", "As 2.93 0.04 1.51", "As -0.04 -2.93 1.51", "As 2.93 -2.93 -1.47"]}], "search": {"charges_tried": [-3, -2, -1, 0, 1], "r2SCAN_relaxations_in_the_small_cell": 215, "r2SCAN_relaxations_in_the_main_cell": 5, "HSE06_relaxations": 1}, "host_crystal": {"lattice": "relaxed in r²SCAN", "primitive_cell_Å": ["2.8335 -2.8335 0.0000", "-2.8335 0.0000 -2.8333", "2.8335 2.8335 0.0000"], "atoms_Å": ["Ga 0.0000 0.0000 0.0000", "As 1.4167 -1.4167 -1.4167"], "static_permittivity_in_r2SCAN_xx_yy_zz": [13.6, 13.6, 13.6], "supercells": {"small": {"atoms": 64, "nearest_image_Å": 11.3}, "main": {"atoms": 216, "nearest_image_Å": 17.0, "matrix": [[3, 6, 3], [3, 0, 3], [3, 0, -3]], "k_point": [0.23, -0.23, -0.25]}, "large": {"atoms": 440, "nearest_image_Å": 23.7}}}, "run_times": ["search of many r²SCAN relaxations, four at a time, in the small cell, 8 runs (64 atoms): 811 to 2,654 s each on 16 vCPUs (AMD EPYC, Intel Xeon).", "r²SCAN relaxation, in the main cell: 72 s on 32 vCPUs (AMD EPYC).", "r²SCAN relaxation, in the main cell, 6 runs: 7 to 11 s each on one H100.", "HSE06 band edges, in the primitive cell (2 atoms): 15 s on 32 vCPUs (AMD EPYC).", "r²SCAN band edges, in the primitive cell, 2 runs (2 atoms): 6 to 25 s each on 32 vCPUs (AMD EPYC).", "HSE06 relaxation, in the main cell, 2 runs: 16 to 19 s each on one H100.", "r²SCAN single point, in the main cell on 2×2×2 k-points: 273 s on 32 vCPUs (AMD EPYC).", "r²SCAN single point, in the main cell on 2×2×2 k-points, 3 runs: 11 to 12 s each on one H100.", "r²SCAN single point, in the main cell: 5 s on one H100.", "r²SCAN relaxation, in the large cell, 2 runs: 14 to 18 s each on one H100."]}